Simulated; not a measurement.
{"formula": "ScTi2N3", "space_group": "Immm", "property": "Bader charges", "method": {"name": "r²SCAN, with Bader's analysis of the density", "program": "our DFT code", "known_error": "In our tests on over 100 crystals, our DFT code's and VASP's mean charges of an element differed by 0.01 e in the median, and by about 0.3 e at most, in perchlorates, where our DFT code's match a calculation with all the electrons."}, "notes": ["A Bader charge is not an oxidation state: in a salt it's usually smaller, and in an alloy it also counts how the atoms share the space.", "Our own script averages the atoms' charges, and gives any maximum of the density on a bond between two like atoms of a non-metal or metalloid to those atoms.", "Electrons between the atoms, as in an electride, count as an atom's unless the density has a maximum there."], "structure": {"cell": {"a": 3.044, "b": 4.321, "c": 9.139}, "sites": [["Sc", "2a", 0, 0, 0], ["Ti", "4i", 0, 0, 0.3344], ["N", "2d", 0.5, 0, 0.5], ["N", "4j", 0.5, 0, 0.1728]], "relaxed_in": "r²SCAN", "starting_structure": "a calculated one from the Alexandria database"}, "values": {"mean_charges_e": {"Sc": 1.79, "Ti": 1.87, "N": -1.84}, "mean_basin_volumes_Å3": {"Sc": 8.2, "Ti": 7.9, "N": 12.0}}, "ground_state": {"method": "r²SCAN", "program": "our DFT code", "energy_above_hull_meV_per_atom": 18, "magnetic_order": "none"}, "run_times": {"this_property": ["Our DFT code, r²SCAN single point with Bader charges (6 atoms, 1,536 k-points): 16 s on 4 vCPUs (AMD EPYC)."]}}